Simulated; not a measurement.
{"formula": "CuSeO3", "space_group": "Pbca", "property": "orbital make-up of the electronic states", "method": {"name": "r²SCAN+U (U = 3 eV on Cu), with Löwdin's projections of the states", "program": "our DFT code", "known_error": "In our tests on eleven compounds of Cr to Ni, VASP's U, which acts on other orbitals than our DFT code's, gave the d states 1 to 9 points more of the valence edge, in one made the lowest empty state another band's, and moved the d states' centre up by up to 0.4 eV and the anion's p down by up to 0.6 in the five where those were compared, while another choice of orbitals often changes a share by 10 to 60% of itself."}, "notes": ["Our DFT code projects the states on free atoms' orbitals, made orthogonal by Löwdin's method, and our own script averages over energy, so counts and shares are approximate.", "A shell's centre is the mean energy of the middle 80% of its filled states, over all its element's atoms, and its marks are the means around their 10% and 90% points. Its count includes its share of the bonds, so a formally empty shell has one too.", "What a shell has below the lowest energy that is counted, as in the 2s bands of N, O and F, is left out, so its count can be short.", "Energies are from the valence-band top, and states are counted down to −12 eV. A shell may have gaps between its marks, so its centre is a mean and needn't be a level. Weight in a distant band can pull a mark far out, and the centre too.", "The U lowers the filled states of the shell that it acts on and raises the empty ones, so these figures depend on its size.", "The shares of the highest filled and the lowest empty state are means over any states that are degenerate with them. Those within 0.3 eV can differ, since a flatter band nearby can outweigh that state.", "The rest of the states lies in shells that aren't named, such as most elements' outer s, or in no orbital, as between the atoms. Most metals' empty p shells aren't projected on, so their neighbours' counts and shares take in part of that weight.", "These states are calculated without spin–orbit coupling, which would split Se 4p.", "The remaining notes are on the crystal's structure and ground state.", "In our tests on ten oxides and oxychlorides of divalent Cu, the gap in r²SCAN with a U missed measured ones by 0.4 eV on average, and was from 1.0 too narrow to 0.4 too wide.", "r²SCAN+U can choose the wrong magnetic order, or give one to a crystal that really has none."], "caution": "The crystal's structure or ground state is in some doubt; see the notes after the results.", "structure": {"cell": {"a": 5.962, "b": 12.259, "c": 7.053}, "sites": [["Cu", "8c", 0.1501, 0.0929, 0.078], ["Se", "8c", 0.1098, 0.1455, 0.5511], ["O", "8c", 0.0273, 0.5915, 0.1439], ["O", "8c", 0.1452, 0.5692, 0.5415], ["O", "8c", 0.2034, 0.2357, 0.9592]], "relaxed_in": "r²SCAN+U (U = 3 eV on Cu)", "starting_structure": "a calculated one from the Materials Project"}, "values": {"filled_shells": {"Cu 3d": {"electrons_per_atom": 9.2, "centre_eV": -3.33, "lower_mark_eV": -5.5, "upper_mark_eV": -1.4}, "Se 4p": {"electrons_per_atom": 2.1, "centre_eV": -4.94, "lower_mark_eV": -6.9, "upper_mark_eV": -1.2}, "O 2p": {"electrons_per_atom": 5.0, "centre_eV": -3.06, "lower_mark_eV": -6.8, "upper_mark_eV": -0.6}}, "shares_within_0.3_eV_of_the_valence_band_top_percent": {"O 2p": 68, "Cu 3d": 14, "Se 4p": 8, "the rest": 9}, "shares_within_0.3_eV_of_the_conduction_band_bottom_percent": {"Cu 3d": 67, "O 2p": 25, "Se 4p": 3, "the rest": 5}, "shares_of_the_highest_filled_state_percent": {"O 2p": 66, "Cu 3d": 14, "Se 4p": 11, "the rest": 10}, "shares_of_the_lowest_empty_state_percent": {"Cu 3d": 71, "O 2p": 21, "Se 4p": 3, "the rest": 5}}, "ground_state": {"method": "r²SCAN+U", "program": "our DFT code", "energy_above_hull_meV_per_atom": 0, "magnetic_order": "antiferromagnetic"}, "notes_on_the_results": {"notes": ["The remaining notes are on the crystal's structure and ground state.", "The electrons with a U may settle in several states, and this is the lowest that a search found in this cell."]}, "run_times": {"this_property": ["Our DFT code, r²SCAN+U single point with density of states (40 atoms, 60 k-points, 400-point k-mesh for the density of states, spin-polarised): 12 min on 16 vCPUs (AMD EPYC)."]}}